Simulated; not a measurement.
{"formula": "MnGaF5·2H2O", "space_group": "Imma", "property": "electronic permittivity and Born charges", "method": {"name": "HSE06 perturbation theory, with the ions held, on the structure from r²SCAN+U (U = 1.7 eV on Mn), in its magnetic order", "program": "dft", "known_error": "In our tests of HSE06 on 15 magnetic insulators, beside four in which it gave no value or didn't finish, the electronic permittivity was typically 6% from the measured one, and no crystal's mean error was much over 10%, except in two compounds of Eu, whose values were 20 and 51% too high, but no tested crystal was molecular or hydrogen-bonded."}, "notes": ["The indices and the reflectance, at normal incidence, hold well below the gap and above the vibrations, and the polarisability is by Clausius and Mossotti's relation. A single permittivity is a mean over directions, and the single index and the reflectance follow from the mean electronic permittivity. The principal indices are listed lowest first, and the birefringence is their spread.", "Tensors have x along a and y in the plane of a and b, and a Born tensor is that of the atom at its site's listed position, with a row for each direction of the field. An element's sites are numbered in the structure's order.", "The structure's stability wasn't tested in HSE06.", "The remaining notes are on the crystal's structure and ground state.", "In our tests on five chlorides and bromides, the gap in r²SCAN with a U was up to 1.5 eV too narrow. We have tested no fluoride, whose gap may be several eV too narrow.", "r²SCAN+U can choose the wrong magnetic order, or give one to a crystal that really has none."], "values": {"electronic_permittivity": 2.1, "refractive_index": 1.45, "principal_refractive_indices": [1.435, 1.449, 1.467], "birefringence": 0.032, "reflectance_below_the_gap": 0.034, "electronic_polarisability_Å3_per_formula_unit": 8.58, "electronic_permittivity_tensor": [[2.15, 0, 0], [0, 2.06, 0], [0, 0, 2.1]], "born_charges_e": [{"site": "Mn", "mean": 2.33, "tensor": [[2.4, 0, 0], [0, 2.27, -0.03], [0, 0.03, 2.3]]}, {"site": "Ga", "mean": 3.16, "tensor": [[3.25, 0, 0.01], [0, 3.26, 0], [0.09, 0, 2.96]]}, {"site": "O", "mean": -0.98, "tensor": [[-1.01, 0, 0], [0, -0.78, 0.11], [0, 0.14, -1.14]]}, {"site": "H", "mean": 0.54, "tensor": [[0.69, 0.08, -0.23], [0.11, 0.41, -0.04], [-0.3, -0.04, 0.51]]}, {"site": "F1", "mean": -1.15, "tensor": [[-1.9, 0, 0], [0, -0.79, 0], [0, 0, -0.76]]}, {"site": "F2", "mean": -1.13, "tensor": [[-1.12, -0.22, 0.02], [-0.22, -1.2, -0.38], [-0.01, -0.38, -1.07]]}]}, "structure": {"cell": {"a": 7.515, "b": 10.771, "c": 6.6}, "sites": [["Mn", "4a", 0, 0, 0], ["Ga", "4c", 0.25, 0.25, 0.25], ["O", "8h", 0, 0.072, 0.6971], ["H", "16j", 0.1031, 0.0928, 0.6149], ["F", "4e", 0, 0.25, 0.3152], ["F", "16j", 0.2145, 0.1263, 0.0535]], "relaxed_in": "r²SCAN+U (U = 1.7 eV on Mn)", "starting_structure": "a calculated one from the Materials Project"}, "ground_state": {"method": "r²SCAN+U", "program": "dft", "energy_above_hull_meV_per_atom": 0, "magnetic_order": "antiferromagnetic"}, "run_times": {"this_property": ["HSE06 single point (26 atoms, 16 k-points, spin-polarised): 27 s on 16 vCPUs (AMD EPYC).", "HSE06 DFPT permittivity and Born charges with their ground state (26 atoms, 16 k-points, further k-points of its own for the field's response, spin-polarised): 3.3 min on 32 vCPUs (AMD EPYC).", "Together these used 1.9 vCPU-hours."]}}